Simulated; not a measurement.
{"formula": "Ba3ScZr2O9", "space_group": "P-3m1", "property": "band gap", "method": {"name": "HSE06, without phonons or spin–orbit coupling", "program": "dft", "known_error": "In our tests HSE06 and r²SCAN disagreed on which magnets are half-metals, as on Co₂MnSi and Co₂FeSi, and we have no test of one spin's gap against measurement."}, "notes": ["HSE06 exaggerates a metal's splitting of the spins, and can make a half-metal of one that really has no such gap, or no moments.", "The calculation keeps the crystal's symmetry, so it could miss a gap that needs orbitals or charges to order, or atoms to pair.", "The remaining notes are on the crystal's structure and ground state.", "r²SCAN can give a metal moments that are too large, or that the real one lacks, and can choose the wrong order."], "caution": "The crystal's structure or ground state is in some doubt; see the notes after the results.", "structure": {"cell": {"a": 5.938, "c": 7.279}, "sites": [["Ba", "1a", 0, 0, 0], ["Ba", "2d", "1/3", "2/3", 0.337], ["Sc", "1b", 0, 0, 0.5], ["Zr", "2d", "1/3", "2/3", 0.8305], ["O", "3e", 0.5, 0, 0], ["O", "6i", 0.1672, 0.8328, 0.6674]], "relaxed_in": "r²SCAN", "starting_structure": "a calculated one from the Alexandria database"}, "values": {"band_gap_eV": 0.0, "gap_of_one_spin_eV": 5.4, "sizes_of_the_largest_moments_within_atomic_spheres_μB": {"O": 0.15}}, "ground_state": {"method": "r²SCAN", "program": "dft", "energy_above_hull_meV_per_atom": 33, "band_gap_eV": 0.0, "magnetic_order": "ferromagnetic", "kind_of_order_is_decided_in_this_method": false}, "notes_on_the_results": {"notes": ["It is a half-metal in HSE06: the majority spin has a gap of 5.40 eV, with the Fermi level about 0.4 eV above the gap's lower edge.", "In r²SCAN it is a half-metal too.", "The remaining notes are on the crystal's structure and ground state.", "The magnetic order is undecided, since the lowest states are too close to rank with confidence.", "The ground state's Fermi level lies about 0.2 eV below a gap of about 3.9 eV, with 1 hole between them for every 15 atoms. The crystal's carriers and moments are those of holes in its anions' p bands. A functional without exact exchange spreads such holes too far, and so can a hybrid on the same symmetric structure. A real crystal would probably trap them, on single anions or in bonds between two, and not be a magnetic metal."]}, "run_times": {"this_property": ["HSE06 single point with band energies (15 atoms, 100 k-points, bands at 6 k-points, spin-polarised): 1.7 min on 16 vCPUs (AMD EPYC)."]}}